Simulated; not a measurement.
{"step": "Ru(chd)* → Ru* + chd*", "abbreviations": {"chd": "1,3-cyclohexadiene, C6H8"}, "face": "Ru(10-11)", "about": "Part of a network of reactions for the thermal atomic layer deposition of Ru on itself. The slab was cut from the crystal at rev-vdW-DF2's lattice (a = 2.711, c = 4.276 Å), and is 6.5 Å thick, with its lowest 50% of atoms held. In rev-vdW-DF2 its surface energy is 10% above that of the lowest face that was tried, (0001). In rev-vdW-DF2's tests of this slab with Cl, CO and an adatom, a finer k-mesh than the energies' moved an energy of adsorption by up to 0.02 eV (1.0%), a wider cell (where the site was the same) by 0.008 eV (0.4%), and more held layers by 0.09 eV (4.8%), where the percentages are of those energies' mean size.", "method": "Plane-wave PAW DFT in our DFT code. rev-vdW-DF2 made the structures and vibrations, from starts that learned potentials proposed, and r²SCAN+rVV10, optB88-vdW and RPBE are single points on those structures. optB88-vdW is close kin to rev-vdW-DF2, so their agreement shows little, and RPBE has no dispersion, so it binds large fragments too weakly. A star marks what is adsorbed. Each fragment is alone in its cell on a clean face, where a film that grows is crowded and rough. Energies are electronic, with no zero-point energy unless they say so. The slab is Ru56, with its lowest 28 atoms held, in a cell of 0.93 nm² by 25 Å, with a dipole correction. Its k-mesh is 2×2 shifted for structures and 3×3 for energies, which are extrapolated from a Gaussian smearing of 0.2 eV. Each energy had a search for lower electronic states. rev-vdW-DF2's also tested for a magnet, and the other methods have spin only where it found one. Wavenumbers are with the slab held still, so by the reduced mass the stretch of a bond to one of its atoms is too low, by up to about half where that atom is much the lighter. Reactants and products are each at their lowest found, and apart, from runs that aren't among those timed here. Atoms count as bonded within 1.22 times the sum of their covalent radii plus 0.1 Å, and hollows of different stacking aren't told apart.", "search": "The learned potential PET-MAD began 64 scans, and refined the lowest, which it also tried at 24 other places. Another learned potential climbed from 32 copies of the lowest tops. DFT tried 2 of the lowest paths, and a lower one may exist. Moves between sites and conformers are taken to be faster than the step. One calculator jumped between all these structures, which is the likely cause of any warning on its trajectory's energy.", "known_errors": ["Against 15 barriers of small molecules on Ru, Rh, Ir and NiAl, derived from measurements (three are those of functionals that match molecular beams, one of them RPBE), the mean absolute error was 0.41 eV (46% of the mean size) in rev-vdW-DF2, 0.50 (55%) in r²SCAN+rVV10, 0.35 (39%) in optB88-vdW and 0.16 (18%) in RPBE. On average rev-vdW-DF2 put the 7 from the gas 0.56 eV (77%) too low, the 5 splittings on the surface 0.29 eV (31%) too low and the 3 recombinations 0.28 eV (22%) too high. In rev-vdW-DF2, 29 differences between them of over 0.2 eV (0.87 on average) were 58% off, and 86% had the right sign. So rev-vdW-DF2 missed our pass mark (0.2 eV and 25%, with differences under 50% off and 85% right in sign). RPBE met it. Trends between faces are barely tested. No measured case had a halogen, a precursor or a large ligand, or was on Mo or a silicide.", "In all 26 whole reactions that were checked against tabulated enthalpies (of metal halides, carbonyls and RuO₄), all four methods put the way from the gaseous precursor to the film too far uphill, by a mean 1.6 to 1.9 eV a molecule (47% to 57% of the mean size). Their spread doesn't show this error, and how it's shared among the steps is unknown.", "A random 162 steps were searched again on PET-MAD alone, about three times as hard and from another seed. In rev-vdW-DF2 its top was over 0.1 eV lower (about 14% of a typical barrier) in 24, and that much higher in 11. Only 10 of the lower ones were converged saddles that lead to the products, and those were at most 0.5 eV lower.", "As a test of the program alone, VASP made r²SCAN+rVV10 single points on the same structures for 1099 steps of smaller fragments without spin. Its barriers differed from our DFT code's by a mean 0.004 eV (0.6% of their mean size), and by at most 0.03."], "outcome": "The top is a saddle that was converged on DFT's forces, with a negative curvature along its mode. DFT relaxations from its two sides gave the structures before and after it. Those could stop at 0.05 eV/Å, so either may be a shelf and no true minimum. It's the highest point of a path of several stages, not all of which DFT followed. An earlier saddle, 0.58 eV lower in rev-vdW-DF2, changes how the reactants are bound, and this top is from a further search that began beyond it.", "top_above_the_reactants_eV": {"r²SCAN+rVV10": 1.26, "optB88-vdW": 1.31, "RPBE": 1.32}, "reaction_energy_eV": {"rev-vdW-DF2": -0.17, "r²SCAN+rVV10": -0.22, "optB88-vdW": -0.03, "RPBE": 0.17, "range": "0.39 eV, 264% of their mean size (0.19 eV without RPBE)", "signs": "differ, but only by RPBE's"}, "rates": {"about": "By transition-state theory, at kT/h over the highest in free energy of the top and the two sides, with no tunnelling, diffusion or count of equivalent paths. Where two fragments meet, a constant is per site, and is to be multiplied by both coverages. The adsorbate's atoms vibrate harmonically on a rigid slab, with imaginary modes and those under 50 cm⁻¹ raised to that, which understates the entropy of what is loosely bound.", "°C": [200, 300, 400], "forward": {"rev-vdW-DF2_zero_point_change_to_the_top_eV": -0.1, "rev-vdW-DF2_prefactor_over_the_top_at_300_°C_per_s": "5.0e+12", "log10_rate_constant_per_s": {"rev-vdW-DF2": [0.6, 2.7, 4.2], "r²SCAN+rVV10": [0.3, 2.5, 4.0], "optB88-vdW": [-0.3, 2.0, 3.6], "RPBE": [-0.3, 2.0, 3.6], "range": [0.9, 0.7, 0.6], "range_without_RPBE": [0.9, 0.7, 0.6]}}, "backward": {"rev-vdW-DF2_zero_point_change_to_the_top_eV": -0.04, "rev-vdW-DF2_prefactor_over_the_top_at_300_°C_per_s": "1.6e+13", "log10_rate_constant_per_s": {"rev-vdW-DF2": [-1.4, 1.2, 3.0], "r²SCAN+rVV10": [-2.1, 0.6, 2.5], "optB88-vdW": [-0.7, 1.7, 3.5], "RPBE": [1.3, 3.4, 4.9], "range": [3.4, 2.8, 2.4], "range_without_RPBE": [1.4, 1.1, 1.0]}}}, "in_rev-vdW-DF2": {"apart": {"Ru(chd)*": "Ru to 5 Ru; C to 1 Ru (×3)", "Ru*": "Ru to 4 Ru", "chd*": "C to 2 Ru (×2); H to 1 Ru (×2); C to 1 Ru (×2)"}, "along_the_path": {"before": {"eV_against_the_top_on_the_structures_mesh": -1.07, "parting_Ru1–C6_Å": 2.12, "bonded": "Ru to 4 Ru; C to 2 Ru; C to 1 Ru (×2)"}, "top": {"eV_against_the_top_on_the_structures_mesh": 0.0, "parting_Ru1–C6_Å": 3.21, "bonded": "Ru to 4 Ru; C to 2 Ru (×2); H to 1 Ru (×2)"}, "after": {"eV_against_the_top_on_the_structures_mesh": -0.98, "parting_Ru1–C6_Å": 4.62, "bonded": "Ru to 4 Ru; C to 1 Ru (×4)"}}, "at_the_top": {"bonds_to_the_slab_Å": {"Ru1–Ru(s)": [2.38, 2.4, 2.64, 2.64], "C2–Ru(s)": [2.22, 2.31], "H3–Ru(s)": [1.96], "C14–Ru(s)": [2.25, 2.29], "H15–Ru(s)": [1.89]}, "own_bonds_Å": {"C2–H3": 1.16, "C2–C4": 1.47, "C4–C6": 1.36, "C6–C8": 1.5, "Ru1–H9": 1.97, "C8–H9": 1.15, "C8–C11": 1.53, "C2–C14": 1.45, "C11–C14": 1.52, "C14–H15": 1.18}, "bader_charge_e": -0.36, "bader_charges_e": {"Ru1": -0.0, "C2": -0.21, "C4": -0.04, "C6": -0.04, "C8": 0.02, "C11": 0.06, "C14": -0.21}, "work_function_eV": {"clean": 5.2, "with_it": 3.97}, "d_band_centre_of_the_bonded_atoms_when_clean_eV": -1.38, "largest_move_of_a_slab_atom_Å": 0.18, "wavenumbers_cm-1": "64i 60 85 117 128 146 196 210 257 306 372 490 528 540 679 741 814 863 874 907 912 920 975 999 1075 1111 1140 1155 1206 1251 1272 1309 1362 1371 1417 1466 1554 2123 2324 2346 2875 2929 2965 3021 3081", "structure_Å": "Ru1 0.00 0.00 1.48; C2 -3.17 -2.12 1.79; H3 -4.15 -2.73 1.69; C4 -2.21 -2.71 2.72; H5 -2.10 -3.80 2.73; C6 -1.46 -1.95 3.56; H7 -0.72 -2.43 4.21; C8 -1.62 -0.47 3.67; H9 -0.68 0.10 3.33; H10 -1.59 -0.17 4.74; C11 -2.89 0.08 3.02; H12 -2.79 1.16 2.82; H13 -3.72 -0.03 3.75; C14 -3.31 -0.68 1.77; H15 -4.43 -0.38 1.55; Ru(s) 0.86 1.40 -0.25; Ru(s) 0.80 -1.48 -0.24; Ru(s) -1.73 1.41 0.07; Ru(s) -1.83 -1.39 0.18; Ru(s) -4.01 -2.78 -0.26; Ru(s) -4.03 -0.01 -0.26"}}, "doubts": ["Some of these results are doubtful; see the notes after them."], "notes_on_the_results": {"doubts": ["Ru(chd)* has a ring that lies on the slab, and holds its Ru by only one carbon, so it's well on the way to splitting."]}, "run_times": ["a search for a fragment's poses with the learned potential PET-MAD (71 atoms): 353 s on 16 vCPUs (AMD EPYC).", "a search for a step's saddles with the learned potential PET-MAD, 3 runs (71 atoms): 2,380 to 4,004 s each on 16 vCPUs (AMD EPYC, Intel Xeon).", "rev-vdW-DF2 search for a saddle and its ends in our DFT code, with the learned potential PET-MAD choosing the steps, 3 runs (71 atoms): 740 to 3,375 s each on 16 vCPUs (AMD EPYC, Intel Xeon).", "rev-vdW-DF2 relaxation of a slab in our DFT code (56 atoms): 27 s on 16 vCPUs (AMD EPYC).", "rev-vdW-DF2 single point on a slab in our DFT code, with a search for lower electronic states, 3 runs (56 to 71 atoms): 19 to 386 s each on 16 vCPUs (AMD EPYC).", "r²SCAN+rVV10 single point on a slab in our DFT code, with a search for lower electronic states, 2 runs (56 to 71 atoms): 107 to 249 s each on 16 vCPUs (AMD EPYC, Intel Xeon).", "optB88-vdW single point on a slab in our DFT code, with a search for lower electronic states, 2 runs (56 to 71 atoms): 68 to 142 s each on 16 vCPUs (Intel Xeon).", "RPBE single point on a slab in our DFT code, with a search for lower electronic states, 2 runs (56 to 71 atoms): 29 to 79 s each on 16 vCPUs (AMD EPYC).", "searches for saddles and their ends with a learned potential, and not DFT (71 atoms): 29 s on one shared H100.", "rev-vdW-DF2 force constants of an adsorbate by finite differences in our DFT code, 3 runs (71 atoms): 428 to 1,151 s each on 16 vCPUs (AMD EPYC, Intel Xeon)."]}